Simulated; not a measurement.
{"formula": "MgGa2Te2Se2", "space_group": "C2", "property": "second-order optical susceptibility", "method": {"name": "r²SCAN perturbation theory to third order, for the electrons at low frequency with the ions held, on the structure from r²SCAN+rVV10", "program": "The DFT code, with our own scripts for the figures over directions", "known_error": "In our tests on 17 crystals with gaps over 1.5 eV in r²SCAN, a main entry was typically 15% from the one measured with infrared light and at worst 3 times it, in NaNO₂, and small entries were far rougher."}, "notes": ["The response has local fields but no excitons, and keeps r²SCAN's own gap, which is about 2.0 eV on its k-mesh, though a mesh can miss the band edges.", "d is half of χ⁽²⁾, in Voigt's notation with x along a, y along b and z normal to both. Symmetry, and Kleinman's at low frequency, gives the entries that aren't listed, and all change sign in the inverted crystal.", "A powder's d is Kurtz and Perry's root mean square over orientations, which ignores phase matching. The largest d is a size, without its sign.", "The values leave out spin–orbit coupling.", "The remaining notes are on the crystal's structure and ground state.", "The gap in r²SCAN+rVV10 is typically 20 to 30% too narrow, by our tests.", "With spin–orbit coupling a gap in r²SCAN+rVV10 is usually too narrow, so it needn't be nearer the real one than the gap without."], "values": {"powder_d_pm_per_V": 37.5, "largest_d_with_pump_and_harmonic_polarised_alike_pm_per_V": 55.7, "light_polarised_for_that_d": "at θ = 86° from z and φ = 35° from x", "d_pm_per_V": {"d16": -47.6, "d23": 39.3, "d14": -7.44, "d22": 0.22}, "refractive_indices_for_light_polarised": {"at θ = 14° from z and φ = 0° from x": 2.585, "along b": 2.632, "at θ = 76° from z and φ = 180° from x": 2.643}, "miller_ratio_pm_per_V": 0.186}, "structure": {"cell": {"a": 8.324, "b": 11.135, "c": 5.902, "beta": 133.15}, "sites": [["Mg", "2a", 0, 0, 0], ["Ga", "2a", 0, 0.5105, 0], ["Ga", "2b", 0, 0.2707, 0.5], ["Te", "4c", 0.2234, 0.6514, 0.4845], ["Se", "4c", 0.2292, 0.379, 0.991]], "relaxed_in": "r²SCAN+rVV10", "starting_structure": "a calculated one, made by putting other elements into a structure from the Materials Project or the Crystallography Open Database and relaxing it with the learned potential PET-OMat"}, "ground_state": {"method": "r²SCAN+rVV10", "program": "dft", "energy_above_hull_meV_per_atom": 36, "magnetic_order": "none"}, "notes_on_the_results": {"notes": ["Miller's ratio is the powder's d over the cube of the mean linear susceptibility. The run bounds its own numerical error at 0.02 pm/V in an entry of d."]}, "run_times": {"this_property": ["r²SCAN DFPT Raman tensors and χ⁽²⁾ with their ground state (7 atoms, 4×4×4 k-mesh, 324-point k-mesh for the density and further k-points of its own for the field's response): 11 min on 16 vCPUs (Intel Xeon)."]}}